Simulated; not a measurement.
{"material": "amorphous Ge₃₁As₂₆S₂₃Se₂₀", "family": "selector and phase-change alloys", "design": {"base": "As", "second": "Ge", "second_percent": 31, "third": "S", "third_percent": 23, "fourth": "Se", "fourth_percent": 20}, "nominal_atomic_percent": {"As": 26.0, "Ge": 31.0, "S": 23.0, "Se": 20.0}, "method": "One cell of this glass, which learned potentials quenched from the melt and DFT then relaxed. One cell's values scatter about the glass's. The melts were cooled under a load, which was chosen to bring six trial glasses near their measured densities. So fast a quench leaves more disorder than a real glass has, and the composition may really crystallise or unmix. VASP then calculated the cells in r²SCAN+rVV10 at one k-point, without spin. A cell counts as relaxed if no force is over 0.15 eV/Å. A learned potential proposes how the ions follow a strain or a field, and directions in which it slides are pinned. That can leave one cell's modulus a fifth too high. The moduli are Voigt's averages, an upper bound. Neighbours are counted within 0.4 Å of the sum of their covalent radii but not across four-membered rings, and their means are over the atoms. The mean bond length averages each kind of bond's median. The formation energy is from the elements' crystals and molecules, whose runs had their own cutoff and k-meshes, with no correction. The electrons' responses are plain r²SCAN's. The spectrum is of independent electrons on a finer mesh, with the empty bands raised by HSE06's shift. Tauc's line is fitted where α is 100,000 to 400,000 per cm. The index is at 1550 nm, from that spectrum alone. The index leaves out the defects' absorption, below the Tauc gap or under 0.25 eV in r²SCAN. A nearly gapless cell's index can be a fifth from the others'.", "check_against_measurements": {"summary": "Against measurements on chalcogenide films and glasses, this method's mean error, and its root-mean-square error in a change, were: density 3% low and 4% (32 cases, and 1 with no value); Young's modulus 14% low and 20% (32 cases); index 7% high and 11% (18 cases); dielectric constant κ 4% high and 24% (8 cases, and 2 with no value); Tauc gap 22% low and 29% (27 cases). Over amorphous materials of all sorts, they were 1% high and 2% for 50 bond lengths, and 1% high and 13% for 53 coordination numbers. Between like materials the Tauc gap did no better than predicting no change. There were too few cases to judge dielectric constant κ. No formation energy or thermal conductivity was compared.", "properties": {"density": {"bar": "met", "least_change_taken_as_resolved": "10%"}, "Young's modulus": {"bar": "missed, with an error in a change of 20%, against a bar of 13% and 44% for predicting no change", "least_change_taken_as_resolved": "22%"}, "refractive index": {"bar": "missed, with an error in a change of 11%, against a bar of 3.5% and 22% for predicting no change", "least_change_taken_as_resolved": "13%"}, "mean bond length": {"bar": "missed, with an error in a change of 2.7% among films, against a bar of 2% and 22% for predicting no change", "least_change_taken_as_resolved": "4%"}, "mean coordination number": {"bar": "missed, with an error in a change of 13% (15% among films), against a bar of 10% and 69% for predicting no change", "least_change_taken_as_resolved": "17%"}}, "failed": {"Tauc gap, between like materials": "an error in a change of 29%, against a bar of 9% and 24% for predicting no change"}}, "atoms_in_the_cell": {"As": 26, "Ge": 31, "S": 23, "Se": 20}, "density_g_per_cm3": 4.117, "youngs_modulus_gpa": 25.821, "mean_coordination": 2.86, "mean_bond_length_angstrom": 2.39, "formation_energy_ev_per_atom": -0.104, "bulk_modulus_gpa": 19.745, "shear_modulus_gpa": 10.07, "failures": [], "structure_from_the_learned_potential": {"cubic_cell_side_angstrom": 13.728, "positions_angstrom": {"As": [[4.215, 9.416, 7.439], [3.028, 13.379, 11.254], [10.667, 5.518, 3.223], [2.338, 6.303, 3.235], [8.179, 6.301, 0.426], [8.319, 12.055, 3.648], [5.289, 4.549, 4.16], [8.415, 4.887, 2.502], [0.468, 4.834, 2.55], [7.188, 0.492, 9.871], [1.303, 10.068, 1.698], [7.392, 5.714, 4.615], [4.554, 11.785, 10.047], [1.834, 2.795, 2.199], [4.151, 8.18, 5.22], [1.772, 10.091, 7.275], [12.64, 1.071, 12.726], [5.327, 13.484, 8.367], [3.496, 5.751, 5.383], [3.995, 1.338, 9.679], [3.231, 3.314, 8.226], [5.808, 2.219, 11.122], [1.678, 10.179, 4.137], [12.177, 12.814, 0.374], [8.309, 13.182, 1.44], [6.611, 12.301, 11.387]], "Ge": [[6.396, 13.34, 4.49], [10.286, 5.956, 5.756], [9.762, 4.883, 12.914], [5.153, 0.241, 12.444], [9.726, 8.166, 0.847], [11.252, 3.262, 3.923], [7.8, 8.334, 7.121], [2.278, 8.109, 10.313], [12.75, 9.205, 2.153], [10.889, 13.58, 9.594], [7.477, 9.71, 3.274], [11.728, 2.582, 7.707], [13.484, 12.924, 7.462], [4.416, 7.866, 13.017], [0.553, 12.491, 1.579], [5.36, 2.921, 5.974], [9.437, 10.537, 8.319], [3.505, 12.353, 3.528], [0.976, 1.783, 0.09], [2.941, 4.681, 13.138], [6.569, 8.027, 4.954], [8.787, 7.437, 10.58], [0.959, 7.829, 4.537], [10.812, 10.805, 11.859], [13.313, 11.441, 4.418], [6.033, 9.566, 1.216], [13.723, 5.149, 11.793], [5.821, 13.423, 1.072], [10.995, 2.277, 0.398], [12.814, 5.572, 6.323], [10.83, 1.079, 2.643]], "S": [[4.679, 11.435, 1.345], [9.973, 12.874, 11.498], [12.725, 1.025, 6.428], [11.669, 4.444, 0.286], [4.558, 7.913, 1.535], [2.161, 13.58, 0.463], [12.563, 7.869, 3.95], [11.66, 11.001, 2.97], [11.921, 7.972, 0.478], [1.242, 5.954, 13.708], [5.07, 0.743, 2.995], [9.763, 9.312, 6.501], [9.409, 8.588, 3.027], [5.421, 3.876, 8.032], [10.669, 2.059, 9.596], [4.93, 11.832, 5.255], [10.357, 5.727, 10.957], [12.451, 11.222, 6.444], [0.752, 7.094, 6.657], [13.028, 12.953, 9.623], [8.483, 1.336, 2.64], [1.152, 6.228, 10.094], [2.577, 8.923, 12.375]], "Se": [[2.09, 12.539, 7.216], [3.877, 3.57, 1.246], [9.178, 10.257, 13.491], [10.059, 3.358, 6.118], [10.898, 9.414, 9.9], [0.393, 13.569, 3.732], [13.576, 3.711, 4.726], [8.322, 6.412, 8.406], [13.015, 11.069, 12.606], [7.175, 10.049, 8.733], [7.099, 1.282, 6.044], [6.318, 9.175, 12.575], [4.73, 5.73, 12.011], [3.116, 2.066, 6.172], [13.176, 4.303, 8.34], [1.892, 2.953, 11.843], [1.042, 9.958, 9.535], [9.625, 12.823, 7.765], [4.243, 7.658, 9.065], [8.974, 2.629, 12.812]]}}, "structure_relaxed_by_dft": {"cubic_cell_side_angstrom": 13.8, "positions_angstrom": {"As": [[4.146, 9.444, 7.528], [3.11, 13.322, 11.306], [10.542, 5.627, 3.352], [2.462, 6.396, 3.315], [8.163, 6.364, 0.469], [8.338, 12.046, 3.768], [5.21, 4.609, 4.248], [8.293, 4.99, 2.598], [0.601, 4.902, 2.486], [7.276, 0.483, 9.862], [1.283, 10.118, 1.686], [7.305, 5.769, 4.733], [4.64, 11.711, 10.085], [2.002, 2.862, 2.235], [4.208, 8.187, 5.33], [1.715, 10.173, 7.367], [12.793, 1.118, 12.911], [5.392, 13.455, 8.397], [3.448, 5.799, 5.531], [4.045, 1.231, 9.741], [3.193, 3.221, 8.313], [5.848, 2.176, 11.128], [1.674, 10.199, 4.12], [12.275, 12.886, 0.399], [8.439, 13.199, 1.577], [6.726, 12.301, 11.343]], "Ge": [[6.415, 13.367, 4.485], [10.28, 5.984, 5.889], [9.876, 4.973, 13.156], [5.243, 0.183, 12.46], [9.606, 8.337, 0.958], [11.276, 3.351, 3.903], [7.829, 8.265, 7.364], [2.14, 8.172, 10.431], [12.782, 9.268, 2.059], [10.946, 13.664, 9.661], [7.279, 9.757, 3.282], [11.837, 2.619, 7.738], [13.541, 13.02, 7.499], [4.449, 7.88, 12.939], [0.589, 12.563, 1.59], [5.334, 2.914, 6.013], [9.518, 10.568, 8.37], [3.635, 12.372, 3.275], [1.106, 1.782, 0.149], [3.034, 4.635, 13.136], [6.656, 8.128, 5.166], [8.989, 7.557, 10.825], [0.919, 7.878, 4.495], [10.851, 10.894, 11.969], [13.397, 11.49, 4.438], [6.411, 9.623, 0.804], [13.765, 5.059, 11.984], [5.974, 13.442, 0.996], [11.149, 2.341, 0.532], [12.825, 5.627, 6.274], [10.855, 1.101, 2.756]], "S": [[4.868, 11.456, 1.15], [10.06, 13.026, 11.598], [12.868, 1.076, 6.453], [11.788, 4.542, 0.499], [4.828, 7.985, 1.332], [2.249, 13.635, 0.516], [12.706, 7.652, 3.62], [11.692, 10.973, 3.062], [11.793, 8.177, 0.372], [1.335, 5.9, 13.788], [5.095, 0.636, 2.917], [9.79, 9.255, 6.608], [9.351, 8.711, 3.138], [5.351, 3.859, 8.095], [10.801, 2.09, 9.643], [4.87, 11.913, 5.198], [10.507, 5.772, 11.194], [12.478, 11.343, 6.46], [0.615, 7.238, 6.634], [13.086, 13.025, 9.661], [8.527, 1.405, 2.594], [0.705, 6.49, 10.301], [2.506, 8.891, 12.503]], "Se": [[2.08, 12.615, 7.26], [4.027, 3.594, 1.188], [9.061, 10.364, 13.559], [10.147, 3.384, 6.158], [11.036, 9.56, 9.935], [0.43, 13.635, 3.739], [13.624, 3.769, 4.647], [8.448, 6.412, 8.723], [13.126, 11.25, 12.617], [7.255, 10.139, 8.815], [7.11, 1.326, 5.967], [6.197, 9.11, 12.086], [4.652, 5.74, 11.859], [3.089, 2.044, 6.219], [13.247, 4.384, 8.316], [1.995, 2.845, 11.91], [1.111, 10.16, 9.669], [9.655, 12.878, 7.843], [3.977, 7.583, 9.029], [9.158, 2.699, 12.974]]}}, "run_times": ["melt and quench on a learned NEP in LAMMPS, and an anneal on PET-MAD-S 1.6, 6 runs (100 atoms): 1,226 to 1,276 s each on 4 vCPUs (AMD EPYC).", "r²SCAN+rVV10 relaxation in VASP, 6 runs (100 atoms): 241 to 995 s each on 16 vCPUs (AMD EPYC, Intel Xeon).", "r²SCAN response to a field in VASP, 4 runs (100 atoms): 1,120 to 2,297 s each on 16 vCPUs (AMD EPYC, Intel Xeon).", "r²SCAN+rVV10 elastic constants in VASP, 6 runs (100 atoms): 672 to 1,538 s each on 16 vCPUs (AMD EPYC, Intel Xeon).", "HSE06 levels in VASP, 4 runs (100 atoms): 131 to 169 s each on 16 vCPUs (AMD EPYC, Intel Xeon).", "r²SCAN optical spectrum in VASP, 4 runs (100 atoms): 347 to 675 s each on 16 vCPUs (AMD EPYC, Intel Xeon).", "r²SCAN+rVV10 force constants in VASP, 3 runs (100 atoms): 363 to 948 s each on 16 vCPUs (AMD EPYC, Intel Xeon)."]}